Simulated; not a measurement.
{"formula": "V3O4F2", "space_group": "P-1", "property": "orbital make-up of the electronic states", "method": {"name": "r²SCAN+U (U = 1 eV on V), with Löwdin's projections of the states", "program": "our DFT code", "known_error": "In our tests on eleven compounds of Cr to Ni, VASP's U, which acts on other orbitals than our DFT code's, gave the d states 1 to 9 points more of the valence edge, in one made the lowest empty state another band's, and moved the d states' centre up by up to 0.4 eV and the anion's p down by up to 0.6 in the five where those were compared, while another choice of orbitals often changes a share by 10 to 60% of itself."}, "notes": ["Our DFT code projects the states on free atoms' orbitals, made orthogonal by Löwdin's method, and our own script averages over energy, so counts and shares are approximate.", "A shell's centre is the mean energy of the middle 80% of its filled states, over all its element's atoms, and its marks are the means around their 10% and 90% points. Its count includes its share of the bonds, so a formally empty shell has one too.", "What a shell has below the lowest energy that is counted, as in the 2s bands of N, O and F, is left out, so its count can be short.", "Energies are from the valence-band top, and states are counted down to −12 eV. A shell may have gaps between its marks, so its centre is a mean and needn't be a level. Weight in a distant band can pull a mark far out, and the centre too.", "The U lowers the filled states of the shell that it acts on and raises the empty ones, so these figures depend on its size.", "The shares of the highest filled and the lowest empty state are means over any states that are degenerate with them. Those within 0.3 eV can differ, since a flatter band nearby can outweigh that state.", "The rest of the states lies in shells that aren't named, such as most elements' outer s, or in no orbital, as between the atoms. Most metals' empty p shells aren't projected on, so their neighbours' counts and shares take in part of that weight.", "The remaining notes are on the crystal's structure and ground state.", "In our tests on oxides, the gap in r²SCAN with a U missed measured ones by 0.5 eV on average, and was about as often too wide as too narrow.", "r²SCAN+U can choose the wrong magnetic order, or give one to a crystal that really has none."], "caution": "The crystal's structure or ground state is in some doubt; see the notes after the results.", "structure": {"cell": {"a": 4.572, "b": 5.524, "c": 7.591, "alpha": 86.08, "beta": 89.93, "gamma": 90.05}, "sites": [["V", "1a", 0, 0, 0], ["V", "1e", 0.5, 0.5, 0], ["V", "2i", 0.0323, 0.6766, 0.3331], ["V", "2i", 0.448, 0.1754, 0.3441], ["O", "2i", 0.1894, 0.7016, 0.1033], ["O", "2i", 0.2102, 0.3729, 0.4396], ["O", "2i", 0.3001, 0.8813, 0.4396], ["O", "2i", 0.3105, 0.2003, 0.1099], ["F", "2i", 0.2082, 0.0253, 0.7618], ["F", "2i", 0.2972, 0.5362, 0.7592]], "relaxed_in": "r²SCAN+U (U = 1 eV on V)", "starting_structure": "a calculated one from the Materials Project"}, "values": {"filled_shells": {"V 3d": {"electrons_per_atom": 3.0, "centre_eV": -2.83, "lower_mark_eV": -6.7, "upper_mark_eV": -0.3}, "O 2p": {"electrons_per_atom": 4.9, "centre_eV": -4.23, "lower_mark_eV": -6.3, "upper_mark_eV": -2.4}, "F 2p": {"electrons_per_atom": 5.6, "centre_eV": -6.51, "lower_mark_eV": -7.6, "upper_mark_eV": -4.5}}, "shares_within_0.3_eV_of_the_valence_band_top_percent": {"V 3d": 79, "O 2p": 17, "F 2p": 3, "the rest": 2}, "shares_within_0.3_eV_of_the_conduction_band_bottom_percent": {"V 3d": 87, "O 2p": 10, "F 2p": 2, "the rest": 2}, "shares_of_the_highest_filled_state_percent": {"V 3d": 70, "O 2p": 24, "F 2p": 5, "the rest": 2}, "shares_of_the_lowest_empty_state_percent": {"V 3d": 92, "O 2p": 5, "F 2p": 1, "the rest": 2}, "other_spins_edge_below_the_valence_band_top_eV": 1.99, "other_spins_edge_above_the_conduction_band_bottom_eV": 1.19, "top_and_bottom_have_opposite_spins": false}, "ground_state": {"method": "r²SCAN+U", "program": "our DFT code", "energy_above_hull_meV_per_atom": 18, "magnetic_order": "ferromagnetic"}, "notes_on_the_results": {"notes": ["The remaining notes are on the crystal's structure and ground state.", "Another structure of this formula, one from the Materials Project in space group Pmn2_1, lies 17 meV per atom below the crystal.", "The electrons with a U may settle in several states, and this is the lowest that a search found in this cell."]}, "run_times": {"this_property": ["Our DFT code, r²SCAN+U single point with density of states (18 atoms, 168 k-points, 960-point k-mesh for the density of states, spin-polarised): 99 s on 16 vCPUs (AMD EPYC)."]}}